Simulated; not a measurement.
{"property": "core-level binding energies and their shifts (XPS)", "surface": "α-cristobalite SiO₂(101) with 4.9 single silanols per nm²", "species": "What this step leaves on the surface.", "step": "Co-reactant's ligand exchange, on α-cristobalite SiO₂(101) with 4.9 single silanols per nm²: first SiHCl₃ binds at O–H and loses Cl as HCl; and in this step H₂O replaces the grafted group's Cl with OH, releasing HCl", "equation": "O–SiHCl₂* + H₂O → O–SiHCl(OH)* + HCl", "notation": "A star marks what is bound to the surface. The atoms before a grafted atom count the surface's hydrogens that its ligands have taken, and it may be bonded to more.", "molecules": ["SiHCl₃, trichlorosilane (TCS)", "H₂O, water", "HCl, hydrogen chloride"], "structure_from": "r²SCAN+rVV10 in our DFT code relaxed it, after a search with a learned potential. In that functional the step's energy is -0.41 eV, where a negative one is downhill. That doesn't show that the step occurs, and the product may have lower forms.", "series": ["Core levels after a step on several surfaces: first SiHCl₃ binds at X–H and loses Cl as HCl; and in this step H₂O replaces the grafted group's Cl with OH, releasing HCl, changing the surface", "Core levels after a step on α-cristobalite SiO₂(101) with 4.9 single silanols per nm²: first SiHL₃ binds at O–H and loses L as HL; and in this step H₂O replaces the grafted group's L with OH, releasing HL, changing the ligand L", "Core levels after a step on α-cristobalite SiO₂(101) with 4.9 single silanols per nm²: first a precursor of Si binds at O–H and loses Cl as HCl; and in this step H₂O replaces the grafted group's Cl with OH, releasing HCl, changing the rest of the precursor", "Core levels after a step on α-cristobalite SiO₂(101) with 4.9 single silanols per nm²: first SiHCl₃ binds at O–H and loses Cl as HCl; and in this step H₂O replaces the grafted group's L with OH, releasing HL, changing which ligand L reacts", "Core levels after a step on α-cristobalite SiO₂(101) with 4.9 single silanols per nm²: first SiHCl₃ binds at O–H and loses Cl as HCl; and in this step HY replaces the grafted group's Cl with Y, releasing HCl, changing the molecule HY", "Core levels after a step on α-cristobalite SiO₂(101) with 4.9 single silanols per nm²: H₂O replaces one Cl of grafted SiHCl₃ after another, changing the number of ligands already replaced"], "slab": "The slab was cut from the bulk crystal, with two sheets of tetrahedra. Its lowest layers are held at the bulk's places, and their cut bonds are capped with H. Its top was annealed with the learned potential PET-MAD-S 1.6, and r²SCAN+rVV10 then chose among several forms. Here its cell has 65 O, 33 Si, 17 H and Cl in all, on 1.63 nm², which makes 0.61 of the added species per nm².", "definition": "A binding energy is the energy that takes one electron out of that atom's core shell, with the other electrons relaxed and the nuclei held, as in the main line of an X-ray photoelectron spectrum (XPS). It counts from the clean face's vacuum level, with the substrate's own lines held where they are on the clean face, as spectra are aligned in practice. A measured spectrum counts from the sample's Fermi level, and so lies several eV lower, so it's the distances between the lines here, the substrate's included, that compare with one. A shift is this line less the other, so that a positive one is a higher binding energy. Its initial-state part is the change in the depth of the shell's Kohn–Sham level without a hole, and its final-state part is the rest, which is negative where the hole is better screened. Satellites, multiplets and vibrations are left out.", "method": "Plane-wave PAW DFT in VASP 6.6.1, in r²SCAN, HSE06 and PBEsol, all on that one structure, with a cutoff of 450 eV, real-space projectors, Gaussian smearing of 0.05 eV, the Γ point, and the Coulomb kernel cut off across the vacuum. The PAW files are O, Si_GW, H and Cl_GW. Each energy is the difference of two self-consistent total energies, with and without the hole (ΔSCF). The hole is spherical and has no spin, and the rest of the core is frozen. The runs have no spin. The electron leaves the slab. Our own classical correction turns the thin slab, with a hole in every cell, into a thick solid with one hole. It treats the hole as a charge in a layered dielectric (after Komsa and Pasquarello, Phys. Rev. Lett. 110, 095505, 2013), whose permittivity is the slab's own answer to a field in r²SCAN. With a hole the bands' fillings are held, with few or no empty bands, so VASP's warnings of too few bands and of their order are expected. The energy is minimised until a step gains under 3 meV, or for at most 16 steps (twice, if those still gain over 30), in PBEsol from the ground state's orbitals, and then in each other functional from the last one's. That aims at the state which grows out of the ground state, though where the hole pulls an empty level down, electrons can drift into it. Charges are Bader's, from critic2, and count the hole's own. They're only a rough guide to a shift, since a hole makes its atom's basin swell, and the border between two atoms of one element moves easily. So a species' gain of Bader electrons overstates what the hole draws from the slab, most of all where its atom is bonded to the surface. A bond here is a distance within about 0.4 Å of the sum of two covalent radii. For H that is 0.3 Å, so a line's fragment may be named without an H that bridges to the surface.", "scale": "The calculation gives only differences, so each functional is made to match one measured line of each element, which no shift depends on: Si 2p3/2 at 107.1 eV in SiH4 gas (our estimate from the 107.3 eV that Ozaki et al., 2016 give for Si 2p, which we take for the doublet's centre); Cl 2p3/2 at 207.39 eV in HCl gas (as given by Beach, 1985); O 1s at 539.9 eV in H2O gas (as given by Ozaki et al., 2016).", "known_errors": "Our lab check was on OH, water and small molecules on oxides, half of them on TiO₂. r²SCAN missed 14 measured shifts between two lines of one element in one sample by 0.30 eV on average, or 11% of their mean size (HSE06 by 0.31 eV and PBEsol by 0.29 eV), and by 1.1 at most, and had the right sign in 14 of the 14 of 0.2 eV or more. It missed 4 distances between lines of unlike elements by 0.34 eV on average, or 0.16% (HSE06 by 0.26 eV and PBEsol by 0.53 eV), and by 0.5 at most. That met our own marks. It had no case like this one, with such a species on this sort of substrate, so these values' errors may be larger. On the molecules by which we chose the PAW files, r²SCAN's shifts differed on average from those of all-electron PySCF, whose whole core relaxes, by 0.18 eV for Si (7%; 6 molecules; 0.11 eV in the final-state part alone), 0.09 eV for Cl (3%; 7 molecules; 0.03 eV in the final-state part alone) and 0.03 eV for O (2%; 8 molecules; 0.05 eV in the final-state part alone). In tests on a few insulators and semiconductors, a line moved by 0.03 eV on average and 0.16 at most with the holes twice as far apart, at the same coverage (21 holes, in PBEsol); by 0.03 eV on average and 0.10 at most with a thicker slab (9 holes, in PBEsol); by 0.01 eV on average and 0.08 at most with a finer k-mesh (15 holes, in PBEsol); by 0.03 eV on average and 0.13 at most with a cutoff of 600 eV and exact projectors (9 holes, in r²SCAN). Between our thin slabs of one compound, the distance of the substrate's own lines from each other varies by up to about 0.4 eV (0.7 in SrTiO₃). No shift of a surface species from a free molecule was checked against measurements, and such a one also has the error of the face's vacuum level. The lines are for this coverage, and include the field of the species in the other cells. In three PBEsol tests outside metals, a quarter of the coverage moved a line by 0.14 to 0.37 eV, or 14 to 27% of the species' change to the vacuum level. A line also depends on its structure: bonds 0.02 Å shorter moved one molecule's Hf 4f by 0.22 eV.", "substrate": {"about": "Its own lines are of a hole on one atom near the clean slab's middle, which is only 4 Å under its outermost atoms, moved by their initial-state shifts to the mean of that element's atoms there.", "binding_energy_eV": {"Si 2p3/2": {"r²SCAN": 108.64, "HSE06": 108.69, "PBEsol": 108.4}, "O 1s": {"r²SCAN": 537.97, "HSE06": 537.95, "PBEsol": 537.94}}, "electronic_permittivity_in_the_slab's_middle_in_r²SCAN": 2.2, "change_of_the_vacuum_level_from_the_clean_face's_in_r²SCAN_eV": 0.02}, "lines": [{"line": "Si 2p3/2", "atom": "Si1", "which_is": "Si in ClH2OSi, bonded to H, O and Cl, and to O of the surface", "atoms_like_it_with_itself": 1, "bond_lengths_ang": {"H": [1.46], "O": [1.63], "Cl": [2.05], "surface O": [1.61]}, "height_over_the_clean_face's_outermost_heavy_atom_ang": 1.5, "binding_energy_eV": {"r²SCAN": 108.49, "HSE06": 108.55, "PBEsol": 108.31}, "shifts": [{"from": "the substrate's own line", "eV": {"r²SCAN": -0.15, "HSE06": -0.14, "PBEsol": -0.09}, "initial-state_part_in_r²SCAN_eV": -0.2, "final-state_part_in_r²SCAN_eV": 0.05}, {"from": "free SiHCl3's Si bonded to H and 3 Cl", "eV": {"r²SCAN": -1.05, "HSE06": -1.06, "PBEsol": -1.07}, "initial-state_part_in_r²SCAN_eV": -0.81, "final-state_part_in_r²SCAN_eV": -0.24}], "in_r²SCAN": {"bader_charge_without_and_with_the_hole_e": [3.01, 2.8], "species'_gain_of_bader_electrons_with_the_hole": 0.23, "correction_for_the_hole's_images_already_included_eV": 2.22}}, {"line": "Cl 2p3/2", "atom": "Cl2", "which_is": "Cl in ClH2OSi, bonded to Si", "atoms_like_it_with_itself": 1, "bond_lengths_ang": {"Si": [2.05]}, "height_over_the_clean_face's_outermost_heavy_atom_ang": 2.2, "binding_energy_eV": {"r²SCAN": 205.77, "HSE06": 205.78, "PBEsol": 205.75}, "shifts": [{"from": "free SiHCl3's Cl bonded to Si", "eV": {"r²SCAN": -0.83, "HSE06": -0.82, "PBEsol": -0.84}, "initial-state_part_in_r²SCAN_eV": -0.3, "final-state_part_in_r²SCAN_eV": -0.53}], "in_r²SCAN": {"bader_charge_without_and_with_the_hole_e": [-0.76, 0.04], "species'_gain_of_bader_electrons_with_the_hole": 0.1, "correction_for_the_hole's_images_already_included_eV": 2.27}}, {"line": "O 1s", "atom": "O3", "which_is": "O in ClH2OSi, bonded to H and Si", "atoms_like_it_with_itself": 1, "bond_lengths_ang": {"H": [0.98], "Si": [1.63]}, "hydrogen_bonds": ["accepted from O, 1.86 Å from the H", "donated to O, 1.88 Å from the H"], "height_over_the_clean_face's_outermost_heavy_atom_ang": 1.1, "binding_energy_eV": {"r²SCAN": 538.46, "HSE06": 538.45, "PBEsol": 538.44}, "shifts": [{"from": "the substrate's own line", "eV": {"r²SCAN": 0.49, "HSE06": 0.5, "PBEsol": 0.49}, "initial-state_part_in_r²SCAN_eV": 0.12, "final-state_part_in_r²SCAN_eV": 0.37}, {"from": "free H2O's O bonded to 2 H", "eV": {"r²SCAN": -1.44, "HSE06": -1.45, "PBEsol": -1.46}, "initial-state_part_in_r²SCAN_eV": 0.71, "final-state_part_in_r²SCAN_eV": -2.15}], "in_r²SCAN": {"bader_charge_without_and_with_the_hole_e": [-1.46, -0.92], "species'_gain_of_bader_electrons_with_the_hole": 0.14, "correction_for_the_hole's_images_already_included_eV": 2.17}}, {"line": "O 1s", "atom": "O4", "which_is": "surface O bonded to Si, and to Si of the species", "atoms_like_it_with_itself": 1, "bond_lengths_ang": {"Si": [1.61], "species Si": [1.61]}, "height_over_the_clean_face's_outermost_heavy_atom_ang": 0.1, "binding_energy_eV": {"r²SCAN": 538.11, "HSE06": 538.07, "PBEsol": 538.1}, "shifts": [{"from": "the substrate's own line", "eV": {"r²SCAN": 0.14, "HSE06": 0.12, "PBEsol": 0.16}, "initial-state_part_in_r²SCAN_eV": 0.04, "final-state_part_in_r²SCAN_eV": 0.1}], "in_r²SCAN": {"bader_charge_without_and_with_the_hole_e": [-1.63, -0.91], "correction_for_the_hole's_images_already_included_eV": 2.1}}], "agreement_of_the_functionals": {"shifts_whose_sign_they_agree_on": 5, "shifts_whose_sign_they_disagree_on": 0, "other_shifts_within_0.1_eV_of_zero_in_one_or_more": 1, "their_mean_span": "0.03 eV, or 4% of the shifts' mean size"}, "clean_face's_top_atoms'_binding_energies_in_r²SCAN_eV": ["O bonded to H and Si, 0.3 Å deep: 538.52", "Si bonded to 4 O, 1.4 Å deep: 108.74", "O bonded to 2 Si, 1.3 Å deep: 538.13", "Si bonded to 4 O, 1.8 Å deep: 108.64", "O bonded to 2 Si, 1.9 Å deep: 538.04", "Si bonded to 4 O, 2.3 Å deep: 108.73", "O bonded to 2 Si, 2.9 Å deep: 537.98", "Si bonded to 4 O, 2.9 Å deep: 108.63"], "structure": {"about": "In Å, with z along the outward normal. The atoms with lines are numbered, and the rest of the species and the slab's nearest atoms follow.", "cell_ang": [[12.857, 0.0, 0.0], [-2.052, 12.692, 0.0], [0.0, 0.0, 21.0]], "atoms": ["Si1 0.00 0.00 0.00", "Cl2 1.67 -0.94 0.70", "O3 -1.17 -1.10 -0.31", "O4 0.42 0.80 -1.33", "H -0.52 0.92 1.01", "H -0.84 -1.87 -0.81", "Si 0.57 1.39 -2.81", "H -2.60 -0.24 -1.13", "O 0.43 -2.93 -1.71", "H 1.30 -2.79 -1.29", "O 1.81 2.41 -2.78", "O -0.79 2.18 -3.19", "O 0.76 0.21 -3.91", "O -3.14 0.29 -1.75", "O -2.46 -1.74 -3.31", "Si 0.39 -3.52 -3.23", "O -1.13 -3.92 -3.56", "O 3.94 -2.62 -1.44"]}, "run_times": ["the ground state of a slab in VASP, in PBEsol and then r²SCAN and then HSE06, with its answer to a field (116 atoms): 1,789 s on 16 vCPUs (AMD EPYC).", "a core hole of a slab in VASP, in PBEsol and then r²SCAN and then HSE06, 4 runs (116 atoms): 561 to 762 s each on 16 vCPUs (AMD EPYC)."]}